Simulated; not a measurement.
{"formula": "AgInS2", "space_group": "I-42d", "property": "second-order optical susceptibility", "method": {"name": "r²SCAN perturbation theory to third order, for the electrons at low frequency with the ions held", "program": "The DFT code, with our own scripts for the figures over directions", "known_error": "In our tests on CdTe, ZnGeP₂, GaAs and ZnO, whose gaps in r²SCAN are under 1.5 eV, the largest entries were 1.2, 1.2, 1.35 and 3.2 times those measured with infrared light (ZnO's by Zu et al., arXiv:2304.14532), and a smaller entry was far rougher."}, "notes": ["The response has local fields but no excitons, and keeps r²SCAN's own gap, which is about 0.8 eV on its k-mesh, though a mesh can miss the band edges.", "d is half of χ⁽²⁾, in Voigt's notation with x, y and z along a, b and c. Symmetry, and Kleinman's at low frequency, gives the entries that aren't listed, and all change sign in the inverted crystal.", "A powder's d is Kurtz and Perry's root mean square over orientations, which ignores phase matching. The largest d is a size, without its sign.", "A direction in square brackets is a lattice vector's.", "The remaining notes are on the crystal's structure and ground state.", "r²SCAN puts Cu's and Ag's filled d levels too high, so such a compound's gap is typically 0.6 to 1.1 eV too narrow, and can close."], "structure": {"cell": {"a": 5.898, "c": 11.327}, "sites": [["Ag", "4a", 0, 0, 0], ["In", "4b", 0, 0, 0.5], ["S", "8d", 0.2619, 0.25, 0.125]], "relaxed_in": "r²SCAN", "starting_structure": "a measured one from the Crystallography Open Database"}, "values": {"powder_d_pm_per_V": 11.7, "largest_d_with_pump_and_harmonic_polarised_alike_pm_per_V": 15.9, "light_polarised_for_that_d": "along [221]", "d_pm_per_V": {"d14": 13.8}, "refractive_indices_for_light_polarised": {"across c": 2.578, "along c": 2.571}, "miller_ratio_pm_per_V": 0.065}, "measured": ["Measured: refractive index 2.5 (chalcopyrite)."], "ground_state": {"method": "r²SCAN", "program": "dft", "energy_above_hull_meV_per_atom": 0, "magnetic_order": "none"}, "notes_on_the_results": {"notes": ["Miller's ratio is the powder's d over the cube of the mean linear susceptibility. The run bounds its own numerical error at 0.17 pm/V in an entry of d."]}, "run_times": {"this_property": ["r²SCAN DFPT Raman tensors and χ⁽²⁾ with their ground state (8 atoms, 4×4×4 k-mesh, 640-point k-mesh for the field's response in a reduced basis): 46 min on 16 vCPUs (Intel Xeon)."]}}